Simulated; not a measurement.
{"formula": "CaCo(CO3)2", "space_group": "R-3", "property": "surface energy and band edges", "of": {"face": "(1 0 -1 4)", "termination": "O, with O at 0.22 Å and C at 0.79 Å beneath it as cut"}, "method": {"name": "r²SCAN+U (U = 2.3 eV on Co) on a slab, with HSE06 for the band edges that are marked so", "program": "dft", "known_error": "Magnets with a gap are untested, and on ten faces of other crystals ionisation energies were on average 0.8 eV too low in r²SCAN and 0.4 eV off in HSE06, and up to 1.7 and 1.1 too low. No slab in those tests had a U."}, "notes": ["The slab was started in the crystal's magnetic order, and no other was tried at the face.", "The band edges are the crystal's own, and leave out the face's states in the gap.", "The moments are sizes, for each element's outermost atoms, however deep those lie. Each is within a sphere whose radius is about 0.4 of its atom's shortest bond, so a change in that bond at the face changes the value by that alone.", "The cut breaks 5.4 Ca–O (2.36 Å) and 5.4 Co–O (2.11 Å) bonds per nm², for the two new faces together.", "In the slab's middle, the orbitals that have a U started from the crystal's own filling. Near its faces they went on from a thinner slab's, which had started from that too. The free atoms were slightly shaken. The outer ions' other fillings weren't searched, and one may lie lower.", "The slab is bare and stoichiometric. A learned potential (PET-OMat) chose its cut and starting positions, from which r²SCAN+U relaxed it, with its middle held. A reconstruction may have been missed.", "The remaining notes are on the crystal's structure and ground state.", "In our tests on oxides, the gap in r²SCAN with a U missed measured ones by 0.5 eV on average, and was about as often too wide as too narrow.", "r²SCAN+U can choose the wrong magnetic order, or give one to a crystal that really has none."], "caution": "Some of these results are doubtful; see the notes after them.", "structure": {"cell": {"a": 4.83, "c": 15.932}, "sites": [["Ca", "3a", 0, 0, 0], ["Co", "3b", 0, 0, 0.5], ["C", "6c", 0, 0, 0.2423], ["O", "18f", 0.0244, 0.2775, 0.2434]], "relaxed_in": "r²SCAN+U (U = 2.3 eV on Co)", "starting_structure": "a calculated one from the Alexandria database", "slab": {"atoms": 120, "thickness_A": 17.3, "surface_cell": {"a": 9.09, "b": 9.09, "gamma": 115.8}}}, "values": {"surface_energy_J_per_m2": 0.54, "ionisation_energy_eV": 6.29, "electron_affinity_eV": 2.8, "ionisation_energy_hse06_eV": 6.91, "electron_affinity_hse06_eV": 2.24, "gap_at_face_eV": 3.36, "filled_surface_states_above_valence_top_eV": 0.13, "tensile_surface_stress_averaged_over_directions_N_per_m": 1.3, "outer_atoms_move_out_from_slab_middle_A": {"O": -0.12}, "moment_within_spheres_of_topmost_atoms_μB": {"Co": 2.6}, "their_moment_within_spheres_in_the_crystal_μB": {"Co": 2.65}}, "ground_state": {"method": "r²SCAN+U", "program": "dft", "energy_above_hull_meV_per_atom": 3, "magnetic_order": "antiferromagnetic"}, "notes_on_the_results": {"notes": ["In HSE06 the crystal and the slab may have their open shells in different states, so its band edges are less sure."]}, "run_times": {"this_property": ["The learned potential PET-OMat, first guess at the structure, which DFT may not use (20 atoms): 9 s on 4 vCPUs (AMD EPYC).", "The learned potential PET-OMat, screening and relaxations of candidate slabs, 4 runs: from 92 s (at most 96 atoms, 1 face) to 11 min (at most 200 atoms, 6 faces) on 16 vCPUs (AMD EPYC), summing to 22 min.", "r²SCAN+U relaxation in a fixed cell, 9 runs (spin-polarised): from 33 s (20 atoms, 75 k-points, 6 steps) to 5.0 min (80 atoms, 4 k-points, cell with vacuum, 6 steps) on 16 vCPUs (Intel Xeon), summing to 23 min.", "r²SCAN+U single point, 12 runs (spin-polarised): from 9 s (20 atoms, 75 k-points) to 4.4 min (120 atoms, 9 k-points, cell with vacuum) on 16 vCPUs (Intel Xeon), summing to 17 min.", "r²SCAN+U single point with band energies, 4 runs (spin-polarised): from 19 s (20 atoms, 40 k-points, bands at 1 k-point) to 11 min (100 atoms, 12 k-points, bands at 22 k-points, cell with vacuum) on 16 vCPUs (Intel Xeon), summing to 22 min.", "r²SCAN+U single point with band energies (20 atoms, 24 k-points, bands at 1 k-point, spin-polarised): 11 s on 4 vCPUs (Intel Xeon).", "HSE06 single point with band energies (20 atoms, 24 k-points, bands at 2 k-points, spin-polarised): 47 s on 16 vCPUs (Intel Xeon).", "HSE06 single point (80 atoms, 4 k-points, spin-polarised, cell with vacuum): 2.0 h on 32 vCPUs (Intel Xeon).", "HSE06 single point, 2 runs (6 k-points, spin-polarised, cell with vacuum): 54 min (40 atoms) and 1.8 h (60 atoms) on 16 vCPUs (Intel Xeon).", "Together these used 132 vCPU-hours.", "These runs were for 3 cuts of its faces together."]}}